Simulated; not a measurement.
{"formula": "Cu3Ge", "space_group": "Pmmn", "property": "dilute substitutional solute", "of": {"solute": "Ir"}, "method": {"name": "r²SCAN supercell, relaxed in a fixed cell and corrected for its strain", "program": "dft", "known_error": "In pure non-magnetic metals, plain r²SCAN missed 22 measured heats of solution by 0.13 eV on average and up to 0.5, 32 changes of volume by 0.6 Å³ and up to 3.8, with transition metals' the worst, and 18 bindings with a vacancy by 0.07 eV and up to 0.2, and all three heats at saturation were 0.3 to 0.7 eV too high; no compound was checked."}, "notes": ["One atom of Ir took the place of one of Cu or Ge in a supercell of 64 atoms that repeats every 9.9 Å, and the atoms were relaxed in the fixed cell. Each of three unlike sites was calculated.", "No site between the atoms was calculated. Each relaxation kept its starting symmetry, so a lower form with less would have been missed. Zero-point motion and the entropy of vibrations are left out.", "An element's sites are numbered in the order in which the structure lists them."], "structure": {"origin_choice": 2, "cell": {"a": 4.173, "b": 5.237, "c": 4.527}, "sites": [["Cu", "2a", 0.25, 0.25, 0.1648], ["Cu", "4e", 0.25, 0.0014, 0.6638], ["Ge", "2b", 0.25, 0.75, 0.1755]], "relaxed_in": "r²SCAN", "starting_structure": "a calculated one from the Materials Project"}, "values": {"replaces": "Cu", "site": ["Cu", "4e", 0.25, 0.0014, 0.6638], "heat_of_solution_from_its_element_eV": -0.11, "chemical_potential_of_the_replaced_atom_for_that_heat_from_its_element_eV": 0.0, "heat_of_solution_at_saturation_eV": 0.69, "change_of_volume_Å3_per_solute_atom": 3.4}, "ground_state": {"method": "r²SCAN", "program": "dft", "energy_above_hull_meV_per_atom": 15, "magnetic_order": "none"}, "notes_on_the_results": {"notes": ["Its heat of solution on Cu2 is −0.11 eV, counted from fcc Ir (space group Fm-3m), so dissolving it gives off heat. That is for the growth of the host that favours the solute most, with a chemical potential, counted from the element at 0 K, of 0.00 eV for Cu, in equilibrium with elemental Ge. It would be −0.08 eV on Cu1 and 0.57 eV on Ge, in the growth that favours each. At saturation the heat on Cu2 is 0.69 eV, with chemical potentials, counted from the elements at 0 K, of −0.80 eV for Ir and 0.00 eV for Cu, in equilibrium with elemental Cu and solid Ir₄Ge₅ from the Materials Project. The higher that is, the less dissolves.", "Relaxing moves the nearest atoms: 8 Cu by 0.07 Å outwards on average; 4 Ge by 0.04 Å inwards on average. By the cell's stress and the host's bulk modulus, each atom of Ir would swell the crystal by 3.4 Å³, or 28% of a mean atom's volume. The Ir has next to no moment."]}, "run_times": {"this_property": ["Choice of a supercell: 2 s on 16 vCPUs (Intel Xeon).", "r²SCAN single point, 9 runs: from 9 s (8 atoms, 1,728 k-points) to 4.6 min (64 atoms, 6×6×6 k-mesh) on 16 vCPUs (AMD EPYC), summing to 20 min.", "r²SCAN relaxation in a fixed cell, 6 runs (64 atoms, 3×3×3 k-mesh): from 60 s (4 steps) to 78 s (5 steps) on 16 vCPUs (AMD EPYC), summing to 7.0 min.", "Together these used 7.2 vCPU-hours.", "Its runs, timed or not, include those on the perfect crystal, but not any shared ones behind its elements' energies and its competing phases."]}}